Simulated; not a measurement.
{"formula": "Te", "space_group": "P3_121", "property": "self-trapping of a carrier as a small polaron", "of": {"carrier": "electron"}, "method": {"name": "r²SCAN+rVV10 supercell at one k-point, searched from several distortions in PBEsol, with the carrier's self-interaction avoided by taking its energy from an orbital of the distorted, neutral cell and its forces from a run with a twentieth of it", "program": "VASP 6.6.1, with our DFT code for the permittivities", "known_error": "In 34 cases in oxides and halides, of which only three were free holes, it agreed with measurement on whether a carrier traps itself."}, "notes": ["The values leave out spin–orbit coupling.", "The remaining notes are on the crystal's structure and ground state.", "The ground state's two gaps alone don't show whether spin–orbit coupling has inverted the bands.", "With spin–orbit coupling a gap in r²SCAN+rVV10 is usually too narrow, unless the bands are inverted, so it needn't be nearer the real one than the gap without."], "caution": "The crystal's structure or ground state is in some doubt; see the notes after the results.", "values": {"trapping_energy_eV": 0.0}, "structure": {"cell": {"a": 4.466, "c": 5.949}, "sites": [["Te", "3a", 0.2649, 0, "1/3"]], "relaxed_in": "r²SCAN+rVV10", "starting_structure": "a measured one from the Crystallography Open Database"}, "ground_state": {"method": "r²SCAN+rVV10", "program": "our DFT code", "energy_above_hull_meV_per_atom": 0, "magnetic_order": "none"}, "notes_on_the_results": {"notes": ["The supercell has 54 atoms, and its images lie 13.4 Å apart. In that cell, at one mean-value k-point, away from Γ, VASP relaxed two starting distortions with PBEsol, in which none bound the electron, and then the likeliest of them with r²SCAN+rVV10. In r²SCAN+rVV10, at that k-point, the undistorted cell's lowest empty orbital is 100% on Te, counting only what lies within spheres about the atoms, which would miss much of it if it is s-like.", "No self-trapped electron was found. From the likeliest starting structure it spread too far to count as localised in both functionals, even when the forces that it exerts on the atoms were artificially increased. So the trapping energy is given as 0. A large polaron, wider than the cell, isn't ruled out.", "The remaining notes are on the crystal's structure and ground state.", "Learned potentials relaxed some other structures of this formula and put them higher, and DFT didn't calculate them, so one may still be lower.", "In r²SCAN+rVV10, a gap as narrow as this crystal's is often half the real one, or less."]}, "run_times": {"this_property": ["Our DFT code, r²SCAN single point, 2 runs (3 atoms): 4 s (100 k-points) and 4 s (525 k-points) on 4 vCPUs.", "Our DFT code, r²SCAN single point with band energies, 4 runs (3 atoms, 288 k-points): from 6 s (bands at 14 k-points) to 12 s (bands at 132 k-points) on 4 vCPUs (Intel Xeon), summing to 36 s.", "Our DFT code, r²SCAN DFPT Γ-point phonons, permittivity and Born charges with their ground state (3 atoms, 525 k-points, 972-point k-mesh for the density and further k-points of its own for the field's response): 2.9 min on 4 vCPUs (Intel Xeon Platinum 8259CL)."]}}